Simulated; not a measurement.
{"formula": "Sr5(AsO4)3F", "space_group": "P6_3/m", "property": "surface energy and band edges", "of": {"face": "(1 1 -2 0)", "termination": "half a plane of Sr4F2, with O at 0.33 Å beneath it as cut"}, "method": {"name": "r²SCAN on a slab", "program": "dft"}, "notes": ["The cut leaves half of one plane on each side, and a face that ends in a whole plane can have very different values.", "The cut breaks 18.7 Sr–O (2.56 to 2.96 Å), 1.6 As–O (1.69 Å) and 1.6 Sr–F (2.45 Å) bonds per nm², for the two new faces together.", "The slab is bare and stoichiometric. A learned potential (PET-OMat) chose its cut and starting positions, from which r²SCAN relaxed it, with its middle held.", "The remaining notes are on the crystal's structure and ground state.", "The gap in r²SCAN is typically 20 to 30% too narrow, by our tests."], "caution": "Some of these results are doubtful; see the notes after them.", "structure": {"cell": {"a": 10, "c": 7.423}, "sites": [["Sr", "4f", "1/3", "2/3", 0.0008], ["Sr", "6h", 0.0104, 0.25, 0.25], ["As", "6h", 0.3997, 0.3684, 0.25], ["O", "6h", 0.1624, 0.6776, 0.25], ["O", "6h", 0.5299, 0.1251, 0.25], ["O", "12i", 0.0914, 0.3433, 0.5675], ["F", "2a", 0, 0, 0.25]], "relaxed_in": "r²SCAN", "starting_structure": "a measured one from the Crystallography Open Database", "slab": {"atoms": 126, "thickness_A": 15.0, "surface_cell": {"a": 7.42, "b": 17.32, "gamma": 90.0}}}, "values": {"surface_energy_J_per_m2": null, "ionisation_energy_eV": null, "electron_affinity_eV": null}, "ground_state": {"method": "r²SCAN", "program": "dft", "energy_above_hull_meV_per_atom": 0, "magnetic_order": "none"}, "notes_on_the_results": {"notes": ["More than 3.5 Å below the face, neighbouring atoms move 0.5 Å against each other as the slab relaxes, so it may no longer be a piece of this crystal. So its figures are unreliable, and none is given as a value."], "on_the_method": {"known_error": "None applies, since it gives no value."}}, "run_times": {"this_property": ["The learned potential PET-OMat, first guess at the structure, which DFT may not use (42 atoms): 14 s on 4 vCPUs (Intel Xeon).", "The learned potential PET-OMat, screening and relaxations of candidate slabs, 4 runs: from 3.3 min (at most 128 atoms, 1 face) to 15 min (at most 200 atoms, 6 faces) on 16 vCPUs, summing to 35 min.", "r²SCAN relaxation in a fixed cell, 5 runs (cell with vacuum): from 46 s (84 atoms, 4 k-points, 5 steps) to 3.6 min (126 atoms, 4 k-points, 7 steps) on 16 vCPUs (Intel Xeon), summing to 8.3 min.", "r²SCAN single point, 7 runs (cell with vacuum): from 13 s (84 atoms, 4 k-points) to 2.5 min (126 atoms, 6 k-points) on 16 vCPUs, summing to 8.4 min.", "r²SCAN single point, 3 runs (42 atoms): from 55 s to 1.8 min (both of those: 30 k-points) on 4 vCPUs (Intel Xeon), summing to 4.3 min.", "r²SCAN single point with band energies, 2 runs (126 atoms, cell with vacuum): 92 s (9 k-points, bands at 6 k-points) and 3.4 min (6 k-points, bands at 14 k-points) on 16 vCPUs (Intel Xeon).", "r²SCAN single point with band energies, 2 runs (42 atoms, bands at 1 k-point): 52 s (12 k-points) and 76 s (3×3×3 k-mesh) on 4 vCPUs (Intel Xeon).", "HSE06 single point with band energies (42 atoms, 12 k-points, bands at 1 k-point): 37 s on 16 vCPUs (Intel Xeon).", "HSE06 single point, 2 runs (84 atoms, cell with vacuum): 2.0 min (4 k-points) and 2.1 min (2 k-points) on 16 vCPUs (Intel Xeon).", "Together these used 17 vCPU-hours.", "These runs were for 3 cuts of its faces together."]}}